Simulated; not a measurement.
{"step": "CH2NC(CH3)NC* + O* → CHNC(CH3)NC* + OH*", "face": "Rh(111)", "about": "Part of a network of reactions for the thermal atomic layer deposition of Rh on itself. The slab was cut from the crystal at rev-vdW-DF2's lattice (a = 3.811 Å), and is 6.6 Å thick, with its lowest 50% of atoms held. In rev-vdW-DF2's tests of this slab with Cl, CO and an adatom, a finer k-mesh than the energies' moved an energy of adsorption by up to 0.01 eV (0.6%), a wider cell (where the site was the same) by 0.04 eV (2.1%), and more held layers by 0.06 eV (3.0%), where the percentages are of those energies' mean size. The clean slab has no moment in rev-vdW-DF2, but r²SCAN+rVV10 has a magnetic state that is 3 meV an atom lower, which isn't used.", "method": "Plane-wave PAW DFT in our DFT code. rev-vdW-DF2 made the structures and vibrations, from starts that learned potentials proposed, and r²SCAN+rVV10, optB88-vdW and RPBE are single points on those structures. optB88-vdW is close kin to rev-vdW-DF2, so their agreement shows little, and RPBE has no dispersion, so it binds large fragments too weakly. A star marks what is adsorbed. Each fragment is alone in its cell on a clean face, where a film that grows is crowded and rough. Energies are electronic, with no zero-point energy unless they say so. The slab is Rh64, with its lowest 32 atoms held, in a cell of 1.01 nm² by 25 Å, with a dipole correction. Its k-mesh is 2×2 shifted for structures and 3×3 shifted for energies, which are extrapolated from a Gaussian smearing of 0.2 eV. Each energy had a search for lower electronic states. rev-vdW-DF2's also tested for a magnet, and the other methods have spin only where it found one. Wavenumbers are with the slab held still, so by the reduced mass the stretch of a bond to one of its atoms is too low, by up to about half where that atom is much the lighter. Reactants and products are each at their lowest found, and apart, from runs that aren't among those timed here. Atoms count as bonded within 1.22 times the sum of their covalent radii plus 0.1 Å, and hollows of different stacking aren't told apart.", "search": "The learned potential PET-MAD began 18 scans and 40 guesses with the bonds half made, and refined the lowest, which it also tried at 24 other places. Another learned potential climbed from 32 copies of the lowest tops. DFT tried 2 of the lowest paths, and a lower one may exist. Moves between sites and conformers are taken to be faster than the step. One calculator jumped between all these structures, which is the likely cause of any warning on its trajectory's energy.", "known_errors": ["Against 15 barriers of small molecules on Ru, Rh, Ir and NiAl, derived from measurements (three are those of functionals that match molecular beams, one of them RPBE), the mean absolute error was 0.41 eV (46% of the mean size) in rev-vdW-DF2, 0.50 (55%) in r²SCAN+rVV10, 0.35 (39%) in optB88-vdW and 0.16 (18%) in RPBE. On average rev-vdW-DF2 put the 7 from the gas 0.56 eV (77%) too low, the 5 splittings on the surface 0.29 eV (31%) too low and the 3 recombinations 0.28 eV (22%) too high. In rev-vdW-DF2, 29 differences between them of over 0.2 eV (0.87 on average) were 58% off, and 86% had the right sign. So rev-vdW-DF2 missed our pass mark (0.2 eV and 25%, with differences under 50% off and 85% right in sign). RPBE met it. Trends between faces are barely tested. No measured case had a halogen, a precursor or a large ligand, or was on Mo or a silicide.", "A random 162 steps were searched again on PET-MAD alone, about three times as hard and from another seed. In rev-vdW-DF2 its top was over 0.1 eV lower (about 14% of a typical barrier) in 24, and that much higher in 11. Only 10 of the lower ones were converged saddles that lead to the products, and those were at most 0.5 eV lower.", "As a test of the program alone, VASP made r²SCAN+rVV10 single points on the same structures for 1099 steps of smaller fragments without spin. Its barriers differed from our DFT code's by a mean 0.004 eV (0.6% of their mean size), and by at most 0.03."], "outcome": "The top is a saddle that was converged on DFT's forces, with a negative curvature along its mode. DFT relaxations from its two sides gave the structures before and after it. Those could stop at 0.05 eV/Å, so either may be a shelf and no true minimum.", "top_above_the_reactants_eV": {"rev-vdW-DF2": 1.03, "r²SCAN+rVV10": 1.12, "optB88-vdW": 1.09, "RPBE": 1.1, "range": "0.09 eV, 8% of their mean size (0.09 eV without RPBE)"}, "reaction_energy_eV": {"rev-vdW-DF2": -0.01, "r²SCAN+rVV10": -0.06, "optB88-vdW": 0.06, "RPBE": 0.11, "range": "0.17 eV, of values near zero (0.12 eV without RPBE)", "signs": "differ"}, "rates": {"about": "By transition-state theory, at kT/h over the highest in free energy of the top and the two sides, with no tunnelling, diffusion or count of equivalent paths. Where two fragments meet, a constant is per site, and is to be multiplied by both coverages. The adsorbate's atoms vibrate harmonically on a rigid slab, with imaginary modes and those under 50 cm⁻¹ raised to that, which understates the entropy of what is loosely bound.", "°C": [200, 300, 400], "forward": {"rev-vdW-DF2_zero_point_change_to_the_top_eV": -0.16, "rev-vdW-DF2_prefactor_over_the_top_at_300_°C_per_s": "5.2e+12", "log10_rate_constant_per_s": {"rev-vdW-DF2": [3.3, 5.0, 6.2], "r²SCAN+rVV10": [2.4, 4.2, 5.5], "optB88-vdW": [2.7, 4.5, 5.8], "RPBE": [2.7, 4.5, 5.7], "range": [0.9, 0.8, 0.7], "range_without_RPBE": [0.9, 0.8, 0.7]}}, "backward": {"rev-vdW-DF2_zero_point_change_to_the_top_eV": -0.11, "rev-vdW-DF2_prefactor_over_the_top_at_300_°C_per_s": "2.3e+12", "log10_rate_constant_per_s": {"rev-vdW-DF2": [2.5, 4.2, 5.4], "r²SCAN+rVV10": [1.0, 3.0, 4.3], "optB88-vdW": [2.6, 4.3, 5.5], "RPBE": [3.0, 4.6, 5.8], "range": [2.0, 1.6, 1.5], "range_without_RPBE": [1.6, 1.3, 1.2]}}}, "in_rev-vdW-DF2": {"apart": {"CH2NC(CH3)NC*": "C to 3 Rh; N to 1 Rh; C to 1 Rh", "O*": "O to 3 Rh", "CHNC(CH3)NC*": "C to 3 Rh; N to 1 Rh; C to 2 Rh", "OH*": "O to 3 Rh"}, "along_the_path": {"before": {"eV_against_the_top_on_the_structures_mesh": -1.06, "parting_C9–H10_Å": 1.1, "forming_H10–O12_Å": 2.38, "bonded": "C to 3 Rh; N to 1 Rh; C to 1 Rh; O to 3 Rh"}, "top": {"eV_against_the_top_on_the_structures_mesh": 0.0, "parting_C9–H10_Å": 1.38, "forming_H10–O12_Å": 1.25, "bonded": "C to 3 Rh; N to 1 Rh; C to 1 Rh; O to 2 Rh"}, "after": {"eV_against_the_top_on_the_structures_mesh": -0.64, "parting_C9–H10_Å": 2.52, "forming_H10–O12_Å": 0.98, "bonded": "C to 3 Rh; N to 1 Rh; C to 1 Rh; O to 2 Rh"}}, "at_the_top": {"bonds_to_the_slab_Å": {"C1–Rh(s)": [1.97, 2.0, 2.08], "N8–Rh(s)": [2.02], "C9–Rh(s)": [2.05], "O12–Rh(s)": [2.04, 2.04]}, "own_bonds_Å": {"C1–N2": 1.33, "N2–C3": 1.32, "C3–C4": 1.49, "C3–N8": 1.37, "N8–C9": 1.36, "C9–H10": 1.38, "H10–O12": 1.25}, "bader_charge_e": -1.05, "bader_charges_e": {"C1": 0.24, "N2": -1.14, "C3": 0.99, "C4": 0.04, "N8": -1.1, "C9": 0.22, "O12": -0.83}, "work_function_eV": {"clean": 5.43, "with_it": 4.67}, "d_band_centre_of_the_bonded_atoms_when_clean_eV": -1.77, "largest_move_of_a_slab_atom_Å": 0.17, "wavenumbers_cm-1": "1555i 62 121 148 188 222 262 286 308 323 426 460 472 479 530 581 625 673 738 847 973 1008 1057 1133 1202 1231 1279 1331 1357 1408 1426 1454 2943 2951 3005 3067", "structure_Å": "C1 0.00 0.00 1.33; N2 0.08 -0.20 2.64; C3 1.03 -1.04 3.02; C4 1.18 -1.48 4.44; H5 2.23 -1.50 4.74; H6 0.78 -2.50 4.56; H7 0.61 -0.81 5.09; N8 1.85 -1.53 2.04; C9 2.64 -2.64 2.06; H10 3.97 -2.28 1.95; H11 2.51 -3.35 2.89; O12 5.07 -1.84 1.53; Rh(s) -1.30 -0.86 0.08; Rh(s) 1.47 -0.88 0.16; Rh(s) 0.09 1.53 0.09; Rh(s) 2.77 -3.23 0.10; Rh(s) 5.48 -3.18 0.06; Rh(s) 4.17 -0.82 0.01"}}, "run_times": ["a search for a fragment's poses with the learned potential PET-MAD (75 atoms): 655 s on 16 vCPUs (AMD EPYC).", "a search for a step's saddles with the learned potential PET-MAD (76 atoms): 2,613 s on 16 vCPUs (Intel Xeon).", "rev-vdW-DF2 search for a saddle and its ends in our DFT code, with the learned potential PET-MAD choosing the steps (76 atoms): 564 s on 16 vCPUs (AMD EPYC).", "rev-vdW-DF2 relaxation of a slab in our DFT code (64 atoms): 27 s on 16 vCPUs (AMD EPYC).", "rev-vdW-DF2 single point on a slab in our DFT code, with a search for lower electronic states, 3 runs (64 to 76 atoms): 18 to 329 s each on 16 vCPUs (AMD EPYC).", "r²SCAN+rVV10 single point on a slab in our DFT code, with a search for lower electronic states, 2 runs (64 to 76 atoms): 101 to 754 s each on 16 vCPUs (AMD EPYC, Intel Xeon).", "optB88-vdW single point on a slab in our DFT code, with a search for lower electronic states, 2 runs (64 to 76 atoms): 40 to 52 s each on 16 vCPUs (AMD EPYC).", "RPBE single point on a slab in our DFT code, with a search for lower electronic states, 2 runs (64 to 76 atoms): 29 to 37 s each on 16 vCPUs (AMD EPYC).", "searches for saddles and their ends with a learned potential, and not DFT (76 atoms): 14 s on one shared H100.", "rev-vdW-DF2 force constants of an adsorbate by finite differences in our DFT code, 2 runs (76 atoms): 540 to 1,296 s each on 16 vCPUs (AMD EPYC)."]}